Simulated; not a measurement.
{"subject": "A step of wet etching: the Si–H bond of Si(SiH₃)₃–H, attacked in water by F⁻, with 1 further water molecule", "context": "The cluster is a free molecule that stands for one site of silicon, with no lattice to hold it. The etchant is met in ammonium fluoride and buffered HF. Clusters and etchants are crossed systematically, so this needn't be a workable etch, and one step's rate isn't a film's etch rate.", "cluster_smiles": "[SiH3][Si:1]([SiH3])([SiH3])[H:2]", "etchant_smiles": "[F-:3]", "numbered_atoms": "1 is the centre, 2 leaves it, and 3 or an atom like it attacks. Protons on N, O, S and halogens are free to move, so the names are of the starting forms.", "total_charge": -1, "method": {"search": "A learned potential (OrbMol-v2), with a correction for the solvent that we fitted to DFT, searched at random for the complexes, intermediates and saddles, with protons passing directly or by way of the other molecules. It kept only paths on which the named etchant breaks the named bond, though a water may bind the centre too, and which leave the cluster's other bonds whole. So an attack by another of the molecules, on another bond or on a capping group may be faster. Most of that search ran on a quicker network that we taught to copy the potential, which then refined the lowest. All structures are closed shells, so no path by way of radicals, or of the solid's own electrons and holes, was searched.", "structures_and_vibrations": "B3LYP-D4 in PySCF, in a C-PCM continuum of water with SMD's radii (but at least 2 Å for metals), then converged the lowest candidates, followed each saddle downhill to both its ends by relaxations in short steps, and gave the vibrations, by differences of its forces. Its basis is def2-SVP on H to F, and def2-TZVP on heavier atoms without the main groups' f functions, with diffuse functions on N, chalcogens and halogens. Every structure, vibration and energy here is from DFT or beyond. ", "energies": "Final energies are single points by PySCF, in the def2-TZVPD basis with density fitting, in SMD's continuum of water at 25 °C, with SMD18's radii for Br and I and at least 2 Å for each metal. Elements past Kr have def2's scalar-relativistic core potentials, and there is no other relativity, no spin–orbit coupling and no counterpoise correction. The second continuum is C-PCM, with 1.2 times the van der Waals radii (1.32 Å for H, and at least 2.4 Å for metals) and no surface tensions. The values in a vacuum are on the same structures. There most ions with two or more negative charges don't bind their last electrons, which only the basis holds in. CCSD(T) is a composite estimate of its basis limit in a vacuum, with ωB97M-V's solvation energy added: Hartree–Fock in quadruple zeta, MP2's correlation extrapolated from triple and quadruple zeta (both by PySCF), and Psi4's DLPNO-CCSD(T) less its local MP2 in triple zeta, with its normal cut-offs, but for a tight one on pairs and looser ones on triples. The bases are jun-cc-pV(n+d)Z for H, B to F and Al to Cl, cc-pwCVnZ for the d block, and aug-cc-pwCVnZ less its highest diffuse shell for the heavier p block, with core potentials from Cu on. The d block's outer cores and the heavier p block's d shells are correlated, and other cores are frozen. On 14 small reactions of ours, the local approximation was 0.014 eV (0.6% of their mean size) from canonical CCSD(T) on average, and at most 0.04 eV (3%), and bound every complex a little too weakly.", "charges_and_bond_orders": "Charges, Wiberg's bond orders (both in intrinsic atomic orbitals) and frontier levels are ωB97M-V's in SMD. Atoms are numbered by their lines in that point's own structure, and angles are in degrees.", "free_energies": "A free energy adds to each method's energy the zero-point and thermal terms of a rigid rotor and harmonic oscillator, with Grimme's free-rotor entropy for soft modes, at 1 mol/L. Each state is the lowest arrangement that was found for it, with no symmetry number or entropy of conformers, so values are for one bond. Changes of conformer and of hydrogen bonds, the moves of protons away from an intermediate's centre or within the reactants' and products' complexes, and a metal's uptake of water are all taken to be fast.", "barriers_and_rates": "The barrier is the largest rise in free energy along the path, from the separate reactants, their complex, or any intermediate that is reached before that rise's top. B3LYP-D4, with estimated thermal terms, judges which minima off the path are so reached. But where such a minimum seemed deep enough to raise the barrier, and its way in lay within about 30 kJ/mol of that top, ωB97M-V at 25 °C settles it for all methods. Every method's barrier is along the path that is lowest by ωB97M-V, which needn't be its own lowest. Rates are Eyring's, with no tunnelling or recrossing. The continuum is that of pure water at 25 °C at every temperature, which is a rough stand-in for a hot or concentrated bath, and its own entropy is counted in the energy. Bringing molecules together costs a gas's entropy here, so a barrier from the separate reactants probably grows too fast with temperature, by roughly 15 kJ/mol in 100 K, and these rates give no reliable activation energy."}, "known_errors": "These calculations missed their check against measurements, in every method. On 31 measured rates of molecules in water, ωB97M-V's barriers are 13 kJ/mol (17%) off on average, which is over a hundredfold in rate. It orders 49 of 53 clearly different pairs of molecules' rates rightly, but its differences are about as far off as the measured ones are large. Against 19 etch rates of Si, Ge and their compounds, each taken as one site's barrier, it's 27 kJ/mol (30%) off, and orders only 16 of 21 clear pairs rightly, so it doesn't predict selectivities. Its 22 activation energies are 30 kJ/mol (51%) too low on average. No molecule tested an oxidation, fluoride's attack on Si, or any bond of Si or Ge but Si–O, and nothing tested HfO₂, ZrO₂, a low-k film or any III–V compound but AlN. For Si–Si and Si–H bonds, ωB97M-V's barriers are 4 kJ/mol (5%) off on average against five etch rates of silicon, in baths with no oxidant. The continuum alone hydrates a small ion too weakly, so with few waters the separate reactants lie too high, by tens of kJ/mol where there are none, and the levels above them are too low. The barrier can still be much higher, with so little water to carry a proton or hydrate the group that leaves. In our own tests, three new searches in place of the one, with an earlier and less thorough way of following them up, moved 102 barriers by 4 kJ/mol (6%) on average, 13 of them by over 10, and by at most 26. Converging and vibrating the structures again in a triple-zeta basis on every atom moved 21 smaller cases' barriers by 1.2 kJ/mol (1.4%) on average, and by at most 4. The forces leave out the grid's response. Adding it, on a finer grid, moved 34 structures' free energies by 0.3 kJ/mol on average (0.4% of a typical barrier), and by at most 3.", "separate_reactants": {"about": "The zero of every level is the cluster alone at 1 mol/L, and the etchant together with its waters at 1 mol/L, each in the continuum.", "cluster": {"centre": "Si2", "centre's_charge": -0.0, "centre's_neighbours": [{"atoms": "Si2–H8", "group": "H, which leaves", "length_ang": 1.491, "bond_order": 0.96, "charge": -0.09}, {"atoms": "Si2–Si1", "group": "SiH₃", "length_ang": 2.346, "bond_order": 1.0, "charge": 0.41, "angle_from_the_leaving_atom": 109}, {"atoms": "Si2–Si3", "group": "SiH₃", "length_ang": 2.346, "bond_order": 1.0, "charge": 0.41, "angle_from_the_leaving_atom": 109}, {"atoms": "Si2–Si4", "group": "SiH₃", "length_ang": 2.346, "bond_order": 1.0, "charge": 0.41, "angle_from_the_leaving_atom": 109}], "highest_filled_eV": -9.767, "lowest_empty_eV": 1.078}, "etchant_with_its_waters": {"molecules": "F⁻ + H₂O", "highest_filled_eV": -10.599}}, "mechanism": "associative: the centre takes a new group, and the bond breaks afterwards", "lowest_path_found": [{"point": "the reactants' complex", "molecules": "Si₄H₁₀ + F⁻ + H₂O", "free_energy_at_25_C_kJ_per_mol": {"ωB97M-V": 16.1, "PBE0-D3(BJ)": 25.9, "r²SCAN-D4": 17.1, "LC-ωPBE-D3(BJ)": 24.8, "CCSD(T)": 23.1, "ωB97M-V in C-PCM": 18.1}, "energy_without_thermal_terms_by_ωB97M-V_kJ_per_mol": -29.7, "centre": "Si2", "centre's_charge": 0.05, "centre's_neighbours": [{"atoms": "Si2–H5", "group": "H, which leaves", "length_ang": 1.503, "bond_order": 0.92, "charge": -0.15}, {"atoms": "Si2–Si1", "group": "SiH₃", "length_ang": 2.335, "bond_order": 1.0, "charge": 0.43, "angle_from_the_leaving_atom": 108}, {"atoms": "Si2–Si3", "group": "SiH₃", "length_ang": 2.336, "bond_order": 1.0, "charge": 0.43, "angle_from_the_leaving_atom": 108}, {"atoms": "Si2–Si4", "group": "SiH₃", "length_ang": 2.337, "bond_order": 1.0, "charge": 0.43, "angle_from_the_leaving_atom": 108}], "imaginary_modes_counted_as_real_per_cm": ["46i"]}, {"point": "saddle 1", "what": "Between the two ends of its descents, Si2–F6 forms.", "unstable_mode_per_cm": "88i", "that_mode_mostly_changes": ["Si2–F6"], "free_energy_at_25_C_kJ_per_mol": {"ωB97M-V": 24.2, "PBE0-D3(BJ)": 31.7, "r²SCAN-D4": 24.7, "LC-ωPBE-D3(BJ)": 35.6, "CCSD(T)": 32.2, "ωB97M-V in C-PCM": 23.5}, "energy_without_thermal_terms_by_ωB97M-V_kJ_per_mol": -16.8, "centre": "Si2", "centre's_charge": 0.23, "centre's_neighbours": [{"atoms": "Si2–H5", "group": "H, which leaves", "length_ang": 1.488, "bond_order": 0.93, "charge": -0.13}, {"atoms": "Si2–Si1", "group": "SiH₃", "length_ang": 2.339, "bond_order": 0.97, "charge": 0.39, "angle_from_the_leaving_atom": 120}, {"atoms": "Si2–Si3", "group": "SiH₃", "length_ang": 2.341, "bond_order": 0.98, "charge": 0.38, "angle_from_the_leaving_atom": 118}, {"atoms": "Si2–Si4", "group": "SiH₃", "length_ang": 2.408, "bond_order": 0.89, "charge": 0.25, "angle_from_the_leaving_atom": 97}, {"atoms": "Si2–F6", "group": "F", "length_ang": 2.142, "bond_order": 0.16, "charge": -0.72, "hydrogen_bonds_accepted": 1, "angle_from_the_leaving_atom": 82}], "other_imaginary_modes_counted_as_real_per_cm": ["46i"]}, {"point": "intermediate 1", "what": "an adduct", "molecules": "Si₄H₁₀F⁻ + H₂O", "free_energy_at_25_C_kJ_per_mol": {"ωB97M-V": 12.4, "PBE0-D3(BJ)": 18.9, "r²SCAN-D4": 13.0, "LC-ωPBE-D3(BJ)": 27.0, "CCSD(T)": 20.2, "ωB97M-V in C-PCM": 11.4}, "energy_without_thermal_terms_by_ωB97M-V_kJ_per_mol": -28.6, "centre": "Si2", "centre's_charge": 0.38, "centre's_neighbours": [{"atoms": "Si2–H5", "group": "H, which leaves", "length_ang": 1.494, "bond_order": 0.9, "charge": -0.15}, {"atoms": "Si2–Si1", "group": "SiH₃", "length_ang": 2.341, "bond_order": 0.97, "charge": 0.34, "angle_from_the_leaving_atom": 122}, {"atoms": "Si2–Si3", "group": "SiH₃", "length_ang": 2.342, "bond_order": 0.97, "charge": 0.34, "angle_from_the_leaving_atom": 122}, {"atoms": "Si2–Si4", "group": "SiH₃", "length_ang": 2.492, "bond_order": 0.78, "charge": 0.16, "angle_from_the_leaving_atom": 88}, {"atoms": "Si2–F6", "group": "F", "length_ang": 1.871, "bond_order": 0.28, "charge": -0.68, "hydrogen_bonds_accepted": 1, "angle_from_the_leaving_atom": 87}], "imaginary_modes_counted_as_real_per_cm": ["34i"]}, {"point": "saddle 2", "what": "Between the two ends of its descents, Si2–H5 breaks and H18 moves from O7 to H5.", "unstable_mode_per_cm": "1678i", "that_mode_mostly_changes": ["H5–H18", "O7–H18"], "free_energy_at_25_C_kJ_per_mol": {"ωB97M-V": 71.7, "PBE0-D3(BJ)": 80.1, "r²SCAN-D4": 67.2, "LC-ωPBE-D3(BJ)": 83.6, "CCSD(T)": 78.8, "ωB97M-V in C-PCM": 91.3}, "energy_without_thermal_terms_by_ωB97M-V_kJ_per_mol": 62.5, "centre": "Si2", "centre's_charge": 0.52, "centre's_neighbours": [{"atoms": "Si2–H5", "group": "H₂, which leaves", "length_ang": 2.48, "bond_order": 0.05, "charge": -0.14}, {"atoms": "Si2–Si1", "group": "SiH₃", "length_ang": 2.359, "bond_order": 0.97, "charge": 0.38, "angle_from_the_leaving_atom": 80}, {"atoms": "Si2–Si3", "group": "SiH₃", "length_ang": 2.36, "bond_order": 0.96, "charge": 0.38, "angle_from_the_leaving_atom": 70}, {"atoms": "Si2–Si4", "group": "SiH₃", "length_ang": 2.357, "bond_order": 0.97, "charge": 0.39, "angle_from_the_leaving_atom": 75}, {"atoms": "Si2–F6", "group": "F", "length_ang": 1.667, "bond_order": 0.56, "charge": -0.61, "hydrogen_bonds_accepted": 0, "angle_from_the_leaving_atom": 175}], "other_changing_bonds": [{"atoms": "H5–H18", "length_ang": 0.844, "bond_order": 0.81}, {"atoms": "O7–H18", "length_ang": 1.772, "bond_order": 0.12}]}, {"point": "the products' complex", "molecules": "Si₄H₁₀OF⁻ + H₂", "free_energy_at_25_C_kJ_per_mol": {"ωB97M-V": -39.7, "PBE0-D3(BJ)": -23.4, "r²SCAN-D4": -40.9, "LC-ωPBE-D3(BJ)": -20.8, "CCSD(T)": -32.1, "ωB97M-V in C-PCM": -47.3}, "energy_without_thermal_terms_by_ωB97M-V_kJ_per_mol": -61.3, "centre": "Si2", "centre's_charge": 0.83, "centre's_neighbours": [{"atoms": "Si2–H5", "group": "H₂, which leaves", "length_ang": 3.589, "bond_order": 0, "charge": 0.0}, {"atoms": "Si2–Si1", "group": "SiH₃", "length_ang": 2.489, "bond_order": 0.75, "charge": 0.14}, {"atoms": "Si2–Si3", "group": "SiH₃", "length_ang": 2.356, "bond_order": 0.91, "charge": 0.28}, {"atoms": "Si2–Si4", "group": "SiH₃", "length_ang": 2.356, "bond_order": 0.91, "charge": 0.29}, {"atoms": "Si2–F6", "group": "F", "length_ang": 1.788, "bond_order": 0.38, "charge": -0.69, "hydrogen_bonds_accepted": 0}, {"atoms": "Si2–O7", "group": "OH", "length_ang": 1.711, "bond_order": 0.67, "charge": -0.92, "hydrogen_bonds_accepted": 0}], "imaginary_modes_counted_as_real_per_cm": ["31i"]}], "barrier": {"at_25_C_kJ_per_mol": {"ωB97M-V": 71.7, "PBE0-D3(BJ)": 80.1, "r²SCAN-D4": 67.2, "LC-ωPBE-D3(BJ)": 83.6, "CCSD(T)": 78.8, "ωB97M-V in C-PCM": 91.3}, "range_over_the_methods_kJ_per_mol": 24.1, "that_range_as_percent_of_ωB97M-V's_barrier": 34, "by_ωB97M-V_it_runs": "from the separate reactants to saddle 2", "its_parts_by_ωB97M-V_kJ_per_mol": {"energy_in_a_vacuum": 23.8, "the_continuum": 38.7, "zero_point_energy": -28.1, "thermal_enthalpy": 5.1, "minus_T_times_entropy": 32.1}, "the_same_rise_by_the_structures'_B3LYP-D4_kJ_per_mol": 89.9}, "rates": [{"celsius": 25, "barrier_by_ωB97M-V_kJ_per_mol": 71.7, "log10_of_the_rate_per_second_with_1_mol_per_L_of_etchant": {"ωB97M-V": 0.2, "PBE0-D3(BJ)": -1.2, "r²SCAN-D4": 1.0, "LC-ωPBE-D3(BJ)": -1.8, "CCSD(T)": -1.0, "ωB97M-V in C-PCM": -3.2}, "log10_of_the_dilute_rate_constant_from_the_separate_reactants_by_ωB97M-V_L_per_mol_s": 0.2}, {"celsius": 80, "barrier_by_ωB97M-V_kJ_per_mol": 78.1, "log10_of_the_rate_per_second_with_1_mol_per_L_of_etchant": {"ωB97M-V": 1.3, "PBE0-D3(BJ)": 0.1, "r²SCAN-D4": 2.0, "LC-ωPBE-D3(BJ)": -0.4, "CCSD(T)": 0.3, "ωB97M-V in C-PCM": -1.6}}], "net_reaction": {"about": "That bond's reaction with the neutral reagent, between separate molecules in the continuum with no explicit water, each at 1 mol/L but for water, which is pure. Against eight measured equilibria, ωB97M-V's net reactions are 28 kJ/mol (109%) too favourable for the four in which HF replaces a borate's OH, and 6 (47%) off on average for the rest. Against the NBS tables (Wagman et al., J. Phys. Chem. Ref. Data 11, Suppl. 2, 1982), ωB97M-V in SMD hydrates a lone HF 14 kJ/mol (43%) too weakly, and a water 4 kJ/mol (16%) too strongly, which by itself makes the side with HF too high.", "smiles": "F + [SiH3][SiH]([SiH3])[SiH3] >> F[Si]([SiH3])([SiH3])[SiH3] + [H][H]", "free_energy_at_25_C_kJ_per_mol": {"ωB97M-V": -65.8, "PBE0-D3(BJ)": -56.1, "r²SCAN-D4": -70.6, "LC-ωPBE-D3(BJ)": -60.0, "CCSD(T)": -62.2, "ωB97M-V in C-PCM": -70.2}, "energy_without_thermal_terms_by_ωB97M-V_kJ_per_mol": -60.6}, "other_saddles_or_held_points": {"about": "These are the structures' own B3LYP-D4 energies, with no thermal terms, above the reactants' complex. None is on the paths above.", "list": [{"between": ["the reactants' complex", "an adduct"], "is_a_saddle": true, "energy_kJ_per_mol": 105.5, "changing_bonds_ang": ["F–H 0.94", "O–H 3.92"]}]}, "starts_in_the_search": 10307, "series": ["Si–H, with H or SiH₃ on the centre, in which what changes is the number of SiH₃ groups on the centre", "Si–H, with OH or SiH₃ on the centre, in which what changes is the number of SiH₃ groups on the centre", "Si–H, with F or SiH₃ on the centre, in which what changes is the number of SiH₃ groups on the centre", "Si–H, with SiH₃ or GeH₃ on the centre, in which what changes is the number of GeH₃ groups on the centre", "M–H with three M′H₃ groups, in which what changes is the elements M and M′", "Si–H, with SiH₃ or OSiH₃ on the centre, in which what changes is the number of OSiH₃ groups on the centre", "Si(SiH₃)₃–H with each etchant"], "structures_ang": {"the separate cluster": ["Si -0.854 -2.035 -0.219", "Si -0.554 0.232 0.304", "Si -0.176 1.452 -1.663", "Si 1.281 0.477 1.745", "H 0.366 -2.557 -0.890", "H -1.093 -2.835 1.012", "H -2.010 -2.222 -1.136", "H -1.780 0.748 0.977", "H 1.048 0.942 -2.337", "H 0.017 2.896 -1.365", "H -1.322 1.314 -2.602", "H 1.491 1.907 2.096", "H 1.077 -0.292 3.001", "H 2.510 -0.028 1.078"], "the reactants' complex": ["Si 0.872 -1.191 2.130", "Si 0.846 0.681 0.733", "Si -1.303 1.585 0.595", "Si 1.640 0.125 -1.393", "H 1.761 1.722 1.316", "F -0.770 -1.140 -0.252", "O -2.144 -1.097 -2.366", "H -0.468 -1.479 2.704", "H 1.789 -0.991 3.295", "H 1.360 -2.406 1.426", "H -1.796 1.633 -0.806", "H -1.339 2.993 1.097", "H -2.283 0.828 1.417", "H 1.982 -1.317 -1.502", "H 0.653 0.456 -2.455", "H 2.886 0.879 -1.731", "H -1.585 -1.094 -1.519", "H -2.101 -0.186 -2.690"], "saddle 1": ["Si -2.024 1.058 -0.841", "Si -0.362 0.004 0.424", "Si 1.779 -0.141 -0.511", "Si 0.133 1.776 1.978", "H -0.746 -1.017 1.435", "F -0.906 -1.575 -0.917", "O 0.555 -3.703 -0.767", "H -3.334 0.364 -0.701", "H -2.249 2.479 -0.443", "H -1.677 1.074 -2.290", "H 1.826 -0.693 -1.893", "H 2.415 1.208 -0.557", "H 2.661 -0.994 0.337", "H 0.502 3.063 1.306", "H 1.268 1.496 2.917", "H -1.020 2.127 2.871", "H -0.004 -2.879 -0.845", "H 1.182 -3.648 -1.503"], "intermediate 1": ["Si 0.960 -1.841 -0.297", "Si 0.580 0.464 -0.450", "Si -1.259 1.309 0.727", "Si -0.889 0.082 -2.426", "H 1.431 1.342 -1.308", "F 1.769 0.838 0.946", "O 1.271 -0.132 3.392", "H -0.348 -2.549 -0.186", "H 1.612 -2.354 -1.538", "H 1.802 -2.305 0.845", "H -1.889 2.447 -0.005", "H -2.301 0.247 0.830", "H -0.996 1.790 2.116", "H -1.378 1.361 -3.047", "H -0.199 -0.610 -3.570", "H -2.148 -0.720 -2.246", "H 0.529 0.398 3.721", "H 1.454 0.235 2.495"], "saddle 2": ["Si 0.831 1.967 -0.465", "Si 0.858 -0.389 -0.554", "Si 1.621 -1.378 1.448", "Si -1.114 -1.367 -1.397", "H -0.819 -0.054 1.241", "F 2.027 -0.746 -1.689", "O -2.775 1.640 0.861", "H 0.812 2.458 0.935", "H 2.067 2.471 -1.125", "H -0.342 2.523 -1.188", "H 1.774 -0.364 2.523", "H 2.949 -2.004 1.202", "H 0.686 -2.434 1.917", "H -2.117 -0.332 -1.751", "H -0.778 -2.136 -2.627", "H -1.714 -2.301 -0.410", "H -2.525 1.950 -0.021", "H -1.443 0.496 1.099"], "the products' complex": ["Si 0.272 -1.134 -1.803", "Si -0.397 0.397 0.042", "Si 1.115 -0.685 1.489", "Si 0.526 2.220 -1.131", "H -1.978 -1.613 2.560", "F -1.031 1.458 1.333", "O -1.994 -0.151 -0.233", "H -0.243 -0.743 -3.162", "H -0.214 -2.548 -1.645", "H 1.749 -1.293 -2.029", "H 1.185 -0.196 2.899", "H 2.494 -0.554 0.928", "H 0.851 -2.153 1.572", "H -0.344 2.589 -2.289", "H 1.846 1.842 -1.718", "H 0.749 3.488 -0.369", "H -2.632 0.264 0.368", "H -1.954 -1.188 3.191"]}, "run_times": ["search by a learned potential (OrbMol-v2) plus a model of solvation, 3 runs (14 to 18 atoms): 19 to 1,358 s each on 16 vCPUs (AMD EPYC).", "convergence of saddles, with the descents to their ends, by B3LYP-D4 in C-PCM water, in PySCF, 3 runs (18 atoms): 216 to 779 s each on 8 vCPUs (Intel Xeon).", "relaxation of the lowest candidates by B3LYP-D4 in C-PCM water, in PySCF, 3 runs (18 atoms): 201 to 332 s each on 8 vCPUs (AMD EPYC, Intel Xeon).", "vibrations by B3LYP-D4 in C-PCM water, in PySCF, 7 runs (14 to 18 atoms): 98 to 306 s each on 16 vCPUs (AMD EPYC, Intel Xeon).", "relaxation of the lowest candidates by B3LYP-D4 in C-PCM water, in PySCF, 5 runs (2 to 14 atoms): 12 to 34 s each on 4 vCPUs (AMD EPYC).", "search by a learned potential (OrbMol-v2) plus a model of solvation, 3 runs (2 to 4 atoms): 11 to 13 s each on 4 vCPUs (AMD EPYC).", "vibrations by B3LYP-D4 in C-PCM water, in PySCF, 3 runs (2 to 4 atoms): 4 to 7 s each on 4 vCPUs (AMD EPYC).", "def2-TZVPD single points in PySCF, in four functionals in SMD water, and in ωB97M-V also in C-PCM and a vacuum, 10 runs (2 to 18 atoms): 5 to 293 s each on 4 vCPUs (AMD EPYC, Intel Xeon)."]}